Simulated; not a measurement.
{"formula": "Sc3OsC4", "space_group": "C2/m", "property": "orbital make-up of the electronic states", "method": {"name": "r²SCAN, with Löwdin's projections of the states", "program": "our DFT code", "known_error": "In our tests on 61 crystals, our DFT code and VASP agreed within 0.05 eV on a centre and 1 point on a share nine times in ten, but another choice of orbitals often changes a share by 10 to 60% of itself, and typically moves a centre by 0.1 eV, or by 0.3 for an early metal's d and 0.7 for a metal's p."}, "notes": ["Our DFT code projects the states on free atoms' orbitals, made orthogonal by Löwdin's method, and our own script averages over energy, so counts and shares are approximate.", "A shell's centre is the mean energy of the middle 80% of its filled states, over all its element's atoms, and its marks are the means around their 10% and 90% points. Its count includes its share of the bonds, so a formally empty shell has one too.", "Energies are from the Fermi level, and states are counted down to −12 eV, or −17 for Sc 3d and C 2p. A shell may have gaps between its marks, so its centre is a mean and needn't be a level. Weight in a distant band can pull a mark far out, and the centre too.", "Densities of states are of both spins, and are converged to about 5%, except beside narrow peaks and in dips. Those at the Fermi level are averaged over about 0.1 eV, so beside a steep edge they take in its tail.", "The rest of the states lies in shells that aren't named, such as most elements' outer s, or in no orbital, as between the atoms. Most metals' empty p shells aren't projected on, so their neighbours' counts and shares take in part of that weight.", "The d shell of Sc is wide enough to take in part of the neighbours' states, so its weight in the filled states and at the Fermi level can be too high.", "These states are calculated without spin–orbit coupling, which would split Os 5d."], "values": {"filled_shells": {"Sc 3d": {"electrons_per_atom": 1.8, "centre_eV": -3.27, "lower_mark_eV": -9.1, "upper_mark_eV": -0.7}, "Os 5d": {"electrons_per_atom": 6.8, "centre_eV": -3.24, "lower_mark_eV": -6.6, "upper_mark_eV": -1.0}, "C 2p": {"electrons_per_atom": 3.3, "centre_eV": -4.78, "lower_mark_eV": -9.4, "upper_mark_eV": -1.3}}, "states_at_the_fermi_level_per_eV_per_atom": 0.21, "mean_states_per_eV_per_atom_in_ranges_from_the_fermi_level": {"−1.5 to 0 eV": 0.41, "−0.3 to 0 eV": 0.21, "0 to 0.3 eV": 0.24, "0 to 1.5 eV": 0.32}, "shares_at_the_fermi_level_percent": {"C 2p": 36, "Sc 3d": 34, "Os 5d": 25, "the rest": 5}, "states_at_the_fermi_level_per_eV_per_atom_of_its_element": {"Sc 3d": 0.19, "Os 5d": 0.42, "C 2p": 0.15}}, "structure": {"cell": {"a": 12.795, "b": 4.465, "c": 6.703, "beta": 105.2}, "sites": [["Sc", "2a", 0, 0, 0], ["Sc", "2c", 0, 0, 0.5], ["Sc", "4i", 0.3079, 0, 0.4036], ["Sc", "4i", 0.3104, 0, 0.9056], ["Os", "4i", 0.4996, 0, 0.2648], ["C", "8j", 0.1276, 0.1613, 0.3151], ["C", "8j", 0.1287, 0.1608, 0.813]], "relaxed_in": "r²SCAN", "starting_structure": "a measured one from the Crystallography Open Database"}, "ground_state": {"method": "r²SCAN", "program": "our DFT code", "energy_above_hull_meV_per_atom": 0, "magnetic_order": "none"}, "notes_on_the_results": {"notes": ["Within 1.5 eV of the Fermi level the density of states, per eV and atom and averaged over about 0.1 eV, is highest (0.68) at −1.40 eV. It stays above half of that from −1.68 to −0.63 eV, which reaches beyond those 1.5 eV. Within 1.5 eV of the Fermi level it is lowest (0.20) at +0.05 eV."]}, "run_times": {"this_property": ["Our DFT code, r²SCAN single point with density of states (16 atoms, 486 k-points, 2,560-point k-mesh for the density of states): 73 s on 16 vCPUs (AMD EPYC)."]}}